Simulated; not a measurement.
{"formula": "TiS2", "space_group": "I4/m", "property": "band gap under pressure", "method": {"name": "r²SCAN, from cells of slightly less and more volume with the shape and atoms relaxed, at 0 K", "program": "dft", "known_error": "In our tests of r²SCAN on nine mostly stiff crystals without moments, the gap's dE/d ln V was on average 1.0 eV from the measured one and its dE/dP 7 meV per GPa, though a soft crystal's error per GPa can be many times that."}, "caution": "Some of these results are doubtful; see the notes after them.", "structure": {"cell": {"a": 12.573, "c": 3.424}, "sites": [["Ti", "8h", 0.166, 0.3316, 0], ["S", "8h", 0.0385, 0.666, 0], ["S", "8h", 0.3043, 0.6472, 0]], "relaxed_in": "r²SCAN", "starting_structure": "a calculated one from the Open Quantum Materials Database"}, "values": {"gap_slope_with_pressure_meV_per_GPa": -68.1, "gap_slope_with_log_volume_eV": 3.13, "least_direct_gap_slope_with_log_volume_eV": 3.2, "hydrostatic_bulk_modulus_GPa": 46.0}, "measured": ["Measured on TiS2 (P-3m1): bulk modulus 45.9 GPa."], "ground_state": {"method": "r²SCAN", "program": "dft", "energy_above_hull_meV_per_atom": 55, "band_gap_eV": 0.52, "magnetic_order": "none"}, "notes_on_the_results": {"notes": ["With 2% less and more volume (steps of 0.02 in ln V), and the shape and atoms relaxed, the pressure changes by +0.96 and −0.88 GPa, which is a bulk modulus of 46.0 GPa. Each 1% of volume changes a by 0.41% and c by 0.19%.", "The r²SCAN gap changes by −62 meV when squeezed and by +63 meV when stretched, so dE/d ln V is 3.13 eV and dE/dP is −68.1 meV per GPa.", "The least direct gap changes by −66 meV when squeezed and by +63 meV when stretched, so its dE/d ln V is 3.20 eV and its dE/dP is −69.7 meV per GPa.", "In this method a strain lowers the structure's energy, so it is mechanically unstable, and these results are for it with its symmetry kept.", "The remaining notes are on the crystal's structure and ground state.", "The crystal lies 55 meV per atom above another structure of this formula, one from the Materials Project in space group P-3m1.", "At its size, the gap in r²SCAN is typically 20 to 40% too narrow, by our tests, and can be under half the real one."]}, "run_times": {"this_property": ["r²SCAN relaxation in a fixed cell, 5 runs (12 atoms, 135 k-points): from 5 s (1 step) to 13 s (5 steps) on 16 vCPUs, summing to 38 s.", "r²SCAN single point with band energies, 3 runs (12 atoms, 81 k-points, bands at 43 k-points): 18 to 20 s each on 4 vCPUs (Intel Xeon), summing to 57 s.", "Together these used 14 vCPU-minutes."]}}